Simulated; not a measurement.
{"formula": "C14H20CuN10O8", "space_group": "P-1", "property": "relaxed structure and formation energy", "method": {"name": "r²SCAN+rVV10", "program": "dft", "known_error": "On molecular and organic crystals with hydrogen in our tests, none with a Hubbard U, it put 14 formation energies 0.1 eV per atom below their measured enthalpies, and made volumes 5% too small, on average. Its competing phases and elements may have used any of our builds. Put on one zero, their energies agreed within 0.13 meV per atom in nine of ten, but about one magnetic run in fifty ended in another state."}, "notes": ["The hull is built from a list of measured and predicted phases of these elements, in the same method. Most of those were relaxed by a learned potential and then loosely by DFT, which in a few left the potential's cell as it was.", "In our tests the cohesive energies of 22 transition metals missed by 0.4 eV per atom on average, and a compound carries its elements' errors in proportion.", "The formation energy leaves out zero-point energy, which matters with so much hydrogen.", "The cohesive energy is relative to free atoms, and not to free molecules.", "An organic compound can lie far above the hull and still keep, since its bonds change only over high barriers.", "The groups are judged by their atoms' distances, and leave out bonds to metals.", "A label such as C1 counts that element's sites, in the structure's order.", "The formation energy is relative to fcc Cu, graphite, O₂ molecules, N₂ molecules and H₂ molecules.", "Our list of phases has no other structure of this formula, so none was compared.", "r²SCAN binds monovalent Cu in oxides too weakly against divalent Cu and the metal, by about 0.1 eV for each Cu atom in our test against measurement. So it makes Cu₂O unstable against CuO and Cu, though the real one is stable.", "Without a U, the gap in r²SCAN+rVV10 of a compound with moments on an open d shell can be several times too narrow.", "r²SCAN+rVV10 can choose the wrong magnetic order, or give one to a crystal that really has none."], "caution": "Some of these results are doubtful; see the notes after them.", "structure": {"cell": {"a": 8.009, "b": 8.11, "c": 8.978, "alpha": 117.51, "beta": 102.78, "gamma": 98.33}, "sites": [["Cu", "1a", 0, 0, 0], ["C", "2i", -0.0037, 0.6638, 0.2399], ["C", "2i", 0.0725, 0.8234, 0.2305], ["C", "2i", 0.1151, 0.2857, 0.3974], ["C", "2i", 0.1659, 0.4283, 0.8949], ["C", "2i", 0.2192, 0.4767, 0.5216], ["C", "2i", 0.3162, 0.5304, 0.4337], ["C", "2i", 0.3305, 0.3608, 0.1238], ["O", "2i", 0.2603, 0.8934, 0.9322], ["O", "2i", 0.3032, 0.9393, 0.6525], ["O", "2i", 0.3992, 0.1579, 0.5915], ["O", "2i", 0.4819, 0.8001, 0.1475], ["N", "2i", 0.0376, 0.1697, 0.9007], ["N", "2i", 0.1473, 0.2249, 0.2436], ["N", "2i", 0.1824, 0.3251, 0.9767], ["N", "2i", 0.27, 0.3766, 0.2681], ["N", "2i", 0.4063, 0.0985, 0.6968], ["H", "2i", 0.0183, 0.1901, 0.4102], ["H", "2i", 0.0529, 0.6222, 0.333], ["H", "2i", 0.199, 0.933, 0.3135], ["H", "2i", 0.2212, 0.5661, 0.6559], ["H", "2i", 0.2691, 0.5587, 0.9423], ["H", "2i", 0.3005, 0.914, 0.8452], ["H", "2i", 0.3601, 0.8875, 0.0126], ["H", "2i", 0.3894, 0.2408, 0.0793], ["H", "2i", 0.4104, 0.664, 0.4723], ["H", "2i", 0.4268, 0.498, 0.1702]], "relaxed_in": "r²SCAN+rVV10", "before_relaxation": {"source": "a measured one from the Crystallography Open Database", "space_group": "P-1", "cell": {"a": 8.323, "b": 8.498, "c": 9.167, "alpha": 117.1, "beta": 103.41, "gamma": 101.87}, "sites": [["Cu", "1a", 0, 0, 0], ["C", "2i", 0.0061, 0.6815, 0.2405], ["C", "2i", 0.0778, 0.8401, 0.2339], ["C", "2i", 0.1199, 0.2909, 0.3952], ["C", "2i", 0.1534, 0.4207, 0.8972], ["C", "2i", 0.2247, 0.4808, 0.5178], ["C", "2i", 0.316, 0.5371, 0.4335], ["C", "2i", 0.324, 0.3706, 0.1278], ["O", "2i", 0.2597, 0.9187, 0.9532], ["O", "2i", 0.3092, 0.9449, 0.6642], ["O", "2i", 0.4004, 0.1683, 0.6213], ["O", "2i", 0.4796, 0.796, 0.1316], ["N", "2i", 0.0337, 0.1627, 0.899], ["N", "2i", 0.1469, 0.2322, 0.2442], ["N", "2i", 0.1751, 0.3243, 0.9787], ["N", "2i", 0.2677, 0.3855, 0.2699], ["N", "2i", 0.4109, 0.1018, 0.7153], ["H", "2i", 0.042, 0.2155, 0.4159], ["H", "2i", 0.0563, 0.6516, 0.3217], ["H", "2i", 0.1879, 0.9348, 0.3112], ["H", "2i", 0.231, 0.5539, 0.6329], ["H", "2i", 0.2328, 0.536, 0.9291], ["H", "2i", 0.2893, 0.9259, 0.8717], ["H", "2i", 0.3518, 0.9268, 0.0288], ["H", "2i", 0.3755, 0.2731, 0.0925], ["H", "2i", 0.3966, 0.6575, 0.4801], ["H", "2i", 0.4138, 0.4898, 0.168]]}}, "values": {"formation_energy_eV_per_atom": -0.179, "energy_above_hull_meV_per_atom": 385, "cohesive_energy_eV_per_atom": 4.51, "band_gap_eV": 1.98, "gap_is_direct": true, "least_direct_gap_eV": 1.98, "density_g_per_cm3": 1.79, "volume_Å3_per_atom": 9.12, "magnetic_order": "ferromagnetic", "kind_of_order_is_decided_in_this_method": false, "net_moment_μB_per_formula_unit": 1.0, "covalent_groups_of_non_metals_per_formula_unit": {"C7H8N4": 2, "H2O": 2, "NO3": 2}, "dimensions_of_bonding": 0, "is_polar": false, "nearest_neighbours_Å": {"O–H": 0.97, "C–H": 1.07, "O–N": 1.24, "C–N": 1.33, "Cu–N": 1.98}, "neighbours": {"Cu": "4 N (2 at 1.98 and 2 at 2.01 Å) and 2 O at 2.46 Å [CuN₄O₂ octahedron, uneven bonds, angles 86 to 94°]", "C1 and C5": "1 H at 1.07 to 1.08 Å and 2 C at 1.38 to 1.40 Å (C–C–C 105 to 106°)", "C2, C3, C4 and C6": "1 H at 1.08 Å, 1 N at 1.33 to 1.35 Å and 1 C at 1.38 to 1.40 Å (N–C–C 107 to 111°)", "C7": "2 H at 1.09 Å (112° apart) and 2 N at 1.44 and 1.45 Å (N–C–N 110°)", "O1": "2 H at 0.97 and 0.98 Å (109° apart) and 1 Cu at 2.46 Å", "O2, O3 and O4": "1 N at 1.24 to 1.27 Å", "N1 and N2": "1 C at 1.33 to 1.34 Å, 1 N at 1.35 Å (C–N–N 106°) and 1 Cu at 1.98 to 2.01 Å", "N3 and N4": "2 C at 1.35 to 1.45 Å and 1 N at 1.35 Å", "N5": "3 O (1 at 1.24, 1 at 1.26 and 1 at 1.27 Å)", "H1, H2, H3, H4, H5, H8, H9 and H10": "1 C at 1.07 to 1.09 Å", "H6 and H7": "1 O at 0.97 to 0.98 Å, facing 1 O at 1.84 Å (O–H···O 159 to 163°)"}, "lowest_mixture_of_other_formulas": [{"formula": "NH4CH2O2N", "space_group": "Ibam", "share_of_atoms": 0.519, "formation_energy_eV_per_atom": -0.731, "structure_is_from": "the Materials Project"}, {"formula": "C", "share_of_atoms": 0.198}, {"formula": "NH4HCO3", "space_group": "Pccn", "share_of_atoms": 0.189, "formation_energy_eV_per_atom": -0.965, "structure_is_from": "the Materials Project"}, {"formula": "N2", "space_group": "P4_2/mnm", "share_of_atoms": 0.075, "formation_energy_eV_per_atom": -0.047, "structure_is_from": "the Materials Project"}, {"formula": "Cu", "share_of_atoms": 0.019}], "energy_above_that_mixture_meV_per_atom": 385}, "measured": ["Measured at 293 K: a = 8.323 Å, b = 8.498 Å, c = 9.167 Å, α = 117.10°, β = 103.41° and γ = 101.87° (Zeitschrift für Kristallographie - New Crystal Structures 218, 345, 2003; COD 8100387). The relaxed volume is 7.7% smaller. In the measured cell, the relaxed fractional coordinates put every atom but H within 0.25 Å of its measured place, and every H within 0.33 Å. A measured place of H is often rough, above all where it was found with X-rays, which hardly see H and put it too near the atom that it is bonded to. One N atom's 3 nearest O in the measured crystal lie at a mean of 1.23 Å, and in the relaxed one the same atoms lie at a mean of 1.25 Å. Either the calculation or the measurement may be at fault, since published coordinates are often much less sure than the cell."], "notes_on_the_results": {"notes": ["DFT reaches this structure both by itself and after a learned potential has taken the relaxation's first steps. No distortion of lower symmetry was looked for, except any that an order of spins or orbitals brings, so the crystal may be unstable against one.", "Its volume ends 8% smaller than in the measured structure from which it began. The calculation leaves out thermal and zero-point expansion.", "The strongest bonds, judged by their lengths, form separate CuC₁₄O₂N₈H₂₀ and NO₃ groups, and the shortest contact between those is O–H at 1.84 Å. Between atoms other than H it is O–O at 2.77 Å.", "The magnetic order is undecided, since the lowest states are too close to rank with confidence. The spins lie 8.0 Å or more apart and hardly couple, so they would be paramagnetic at all but the lowest temperatures.", "The band gap is direct, at the zone-boundary point k = (0.5, 0.5, −0.5). Both edges of the gap belong to the minority spin. The conduction bands are as low at the zone-boundary point k = (0.5, −0.5, 0), to within 0.01 eV. Here k is in the reciprocal axes of the conventional cell."]}, "run_times": {"relaxation_and_ground_state": ["The learned potential PET-MAD, first guess at the structure, which DFT may not use (53 atoms): 22 s on 4 vCPUs (Intel Xeon).", "r²SCAN+rVV10 single point, 23 runs: from 5 s (53 atoms, 18 k-points, light settings) to 73 s (106 atoms, 40 k-points, spin-polarised, light settings) on 16 vCPUs, summing to 8.2 min.", "r²SCAN+rVV10 relaxation, 9 runs (spin-polarised): from 12 s (53 atoms, 18 k-points, 2 steps) to 2.1 min (106 atoms, 60 k-points, 2 steps) on 16 vCPUs (Intel Xeon), summing to 8.6 min.", "r²SCAN+rVV10 single point with band energies, 3 runs (53 atoms, 120 k-points, spin-polarised): from 53 s (bands at 120 k-points) to 1.9 min (bands at 30 k-points) on 16 vCPUs, summing to 3.8 min.", "Together these used 5.5 vCPU-hours."]}}